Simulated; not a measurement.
{"formula": "SrFe2B6", "space_group": "Immm", "property": "magnetocrystalline anisotropy and orbital moments", "method": {"name": "r²SCAN with spin–orbit coupling, in the projected form, by second variation, summed by tetrahedra", "program": "dft", "known_error": "On 20 ferromagnetic metals in our tests, given their measured structures and orders, it had the measured easy direction for 16 and the anisotropy constant within a factor of two for 10, but another order can reverse its sign. r²SCAN has no unique form for spins that can tilt. On 60 random magnets with small cells, in the DFT code but with smearing, older PAW data and coarser k-meshes, the spin–orbit part in its multicollinear form, which we trust less, differed from the projected form's by a median of 21%, and had the other sign for 6. In the projected form, second variation came within 10% of self-consistent runs for 56 of the 58 of those that had both."}, "notes": ["The anisotropy is for 0 K, and includes the dipolar energy. We haven't tested the orbital moments against measurements.", "The remaining notes are on the crystal's structure and ground state.", "r²SCAN puts the magnetic metals Cr, Fe and Co too low in energy beside many of their compounds, so one that has been made can seem unstable, most of all where that element is among its competing phases.", "A non-collinear magnetic order, of which none was calculated, may be lower.", "r²SCAN can give a metal moments that are too large, or that the real one lacks, and can choose the wrong order."], "caution": "The crystal's structure or ground state is in some doubt; see the notes after the results.", "values": {"anisotropy_constant_MJ_per_m3": 0.46, "anisotropy_energy_meV_per_magnetic_atom": 0.12, "easy_axis": "[0 −0.62 1]", "hard_axis": "[0 1 0.39]", "direction_is_clear_of_the_k_point_error": true, "orbital_moments_μB": {"spins along [0 −0.62 1]": {"Fe": 0.018}, "spins along a": {"Fe": 0.03}}}, "structure": {"cell": {"a": 3.072, "b": 6.569, "c": 8.306}, "sites": [["Sr", "2a", 0, 0, 0], ["Fe", "4j", 0.5, 0, 0.3415], ["B", "4h", 0, 0.1346, 0.5], ["B", "8l", 0, 0.2317, 0.3028]], "relaxed_in": "r²SCAN", "starting_structure": "a calculated one from the Alexandria database"}, "ground_state": {"method": "r²SCAN", "program": "dft", "energy_above_hull_meV_per_atom": 143, "magnetic_order": "antiferromagnetic"}, "notes_on_the_results": {"notes": ["In the calculated order, spins are parallel out to 3.07 Å, and opposed in half of the Fe–Fe pairs at 3.93 Å and in none at 4.05 Å. The real crystal's pattern can be another.", "Spin–orbit coupling is added to the collinear state by second variation. In r²SCAN the spin moments within atomic spheres are Fe ±1.63 μB.", "The easiest direction is [0 −0.62 1]. Spins along a cost 0.120 meV per magnetic atom more, and along [0 1 0.39], the hardest, 0.161. The barrier between the first two is K = 0.46 MJ/m³, to within about 0.01 from the k-points and how they are summed. The order has less symmetry than the crystal, and this is for the domain whose spins are reversed by the shortest step along [1 1 −1] and kept by that along [111].", "In meV per magnetic atom, the energy along a less that along [0 −0.62 1] is made of +0.137 from spin–orbit coupling in second variation with smearing, +0.004 from removing the smearing and −0.022 from the dipolar fields between the atoms (without a sample's shape). Half the change in each element's spin–orbit energy is Sr +0.000, Fe +0.136, B +0.000. That splits what two elements cause together equally between them, and would add up to the first part if second order were exact.", "Orbital moments are means over a site's atoms, projected on orthogonalised (Löwdin) atomic orbitals, in second variation, and positive where parallel to the atom's spin.", "The dipolar part is summed over the spin density of the run without spin–orbit coupling. It leaves out each atom's field on itself, taking an atom to be all the points that lie nearest to it. With touching spheres as the atoms, it would be −0.023 meV per magnetic atom, in place of −0.022.", "In its projected form, r²SCAN sees the spin density only along the direction that is being tested, so a tilt of the spins away from that direction has no exchange field.", "The finest k-mesh has 1,920 points. The directions' energies are summed on it by tetrahedra, which have no smearing but converge more slowly with the k-mesh. The density, the spin and orbital moments and the elements' shares have a Gaussian smearing of 0.1 eV. The PAW data and the cutoff, of 561 eV, are the defaults of the DFT code.", "The remaining notes are on the crystal's structure and ground state.", "In its magnetic order, a distortion strains the crystal by up to 0.3% and shifts atoms by up to 0.03 Å, which is averaged out in the structure that is given."]}, "run_times": {"this_property": ["r²SCAN single point (18 atoms, 240 k-points, spin-polarised): 59 s on 4 vCPUs (Intel Xeon).", "NumPy and SciPy, dipolar sum over the spin density: 18 s on 4 vCPUs (Intel Xeon).", "r²SCAN single point with force-theorem magnetic anisotropy, continued from the converged state (18 atoms, 240 k-points, 1,920-point k-mesh for the non-self-consistent bands, spin-polarised): 22 min on 4 vCPUs (Intel Xeon).", "Together these used 94 vCPU-minutes."]}}